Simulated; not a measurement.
{"formula": "YVOSe2", "space_group": "C2/m", "property": "relaxed structure and formation energy", "method": {"name": "r²SCAN", "program": "dft", "known_error": "On magnetic metals in our tests, it missed measured formation enthalpies by 0.08 eV per atom and volumes by 2% on average. Its competing phases and elements may have used any of our builds. Put on one zero, their energies agreed within 0.13 meV per atom in nine of ten, but about one magnetic run in fifty ended in another state."}, "notes": ["A learned potential took the relaxation's first steps, and DFT finished it. No distortion of lower symmetry was looked for, except any that an order of spins or orbitals brings, so the crystal may be unstable against one.", "The hull is built from a list of measured and predicted phases of these elements, in the same method. Most of those were relaxed by a learned potential and then loosely by DFT, which in a few left the potential's cell as it was.", "In our tests the cohesive energies of 22 transition metals missed by 0.4 eV per atom on average, and a compound carries its elements' errors in proportion.", "A label such as V1 counts that element's sites, in the structure's order.", "Our list of phases has no other structure of this formula, so none was compared.", "r²SCAN can give a metal moments that are too large, or that the real one lacks, and can choose the wrong order."], "caution": "Some of these results are doubtful; see the notes after them.", "values": {"formation_energy_eV_per_atom": -2.15, "energy_above_hull_meV_per_atom": 62, "cohesive_energy_eV_per_atom": 5.49, "band_gap_eV": 0.0, "states_at_fermi_level_per_eV_per_atom": 0.03, "unenhanced_sommerfeld_coefficient_mJ_per_K2_per_mol_of_atoms": 0.08, "density_g_per_cm3": 5.78, "volume_Å3_per_atom": 18.04, "magnetic_order": "ferromagnetic", "kind_of_order_is_decided_in_this_method": false, "net_moment_μB_per_formula_unit": 2.0, "dimensions_of_bonding": 3, "is_polar": false, "nearest_neighbours_Å": {"V–O": 2.0, "Y–O": 2.26, "V–Se": 2.53}, "neighbours": {"Y": "3 O (2 at 2.26 and 1 at 2.31 Å) and 5 Se (2 at 2.99, 2 at 3.12 and 1 at 3.29 Å) [1 more Se at 3.57 Å]", "V1": "6 Se (4 at 2.53 and 2 at 2.62 Å) [VSe₆ octahedron, angles 87 to 93°]", "V2": "2 O at 2.00 Å (180° apart) and 4 Se at 2.60 Å [VO₂Se₄ octahedron]", "O": "1 V at 2.00 Å and 3 Y (2 at 2.26 and 1 at 2.31 Å)", "Se1": "3 V (2 at 2.60 and 1 at 2.62 Å) and 3 Y (2 at 3.12 and 1 at 3.29 Å)", "Se2": "2 V at 2.53 Å (93° apart) and 2 Y at 2.99 Å"}, "shortest_distances_of_other_pairs_Å": {"Y–V": 3.44, "Y–Y": 3.61, "V–V": 3.68}, "lowest_mixture_of_other_formulas": [{"formula": "Y2O2Se", "space_group": "P-3m1", "share_of_atoms": 0.5, "formation_energy_eV_per_atom": -3.421, "structure_is_from": "the Materials Project"}, {"formula": "V5Se8", "space_group": "C2/m", "share_of_atoms": 0.325, "formation_energy_eV_per_atom": -0.98, "structure_is_from": "the Materials Project"}, {"formula": "V3Se4", "space_group": "C2/m", "share_of_atoms": 0.175, "formation_energy_eV_per_atom": -1.047, "structure_is_from": "the Materials Project"}], "energy_above_that_mixture_meV_per_atom": 62}, "structure": {"cell": {"a": 11.596, "b": 3.681, "c": 8.471, "beta": 93.58}, "sites": [["Y", "4i", 0.2261, 0, 0.3177], ["V", "2a", 0, 0, 0], ["V", "2d", 0, 0.5, 0.5], ["O", "4i", 0.3347, 0, 0.5562], ["Se", "4i", 0.058, 0, 0.7059], ["Se", "4i", 0.3535, 0, 0.9452]], "relaxed_in": "r²SCAN", "before_relaxation": {"source": "a guess, made by putting other elements into another crystal's structure, and relaxing or resizing it with learned potentials", "space_group": "C2/m", "cell": {"a": 11.647, "b": 3.707, "c": 8.477, "beta": 93.59}, "sites": [["Y", "4i", 0.2266, 0, 0.3195], ["V", "2a", 0, 0, 0], ["V", "2d", 0, 0.5, 0.5], ["O", "4i", 0.3341, 0, 0.5558], ["Se", "4i", 0.058, 0, 0.7055], ["Se", "4i", 0.3551, 0, 0.9411]]}}, "notes_on_the_results": {"notes": ["The states at the Fermi level are averaged over about 0.1 eV. Its bands overlap so little that this average may be what gives it most of them, so they and the Sommerfeld coefficient are only rough.", "Through its 3 O and 5 Se, Y shares faces with 2 Y and 2 V, edges with 2 Y and 2 V, and corners with 4 Y and 6 V. Through its 6 Se, V1 shares faces with 2 Y, edges with 2 V, and corners with 8 Y and 4 V (V–Se–V 125°). Through its 2 O and 4 Se, V2 shares faces with 2 Y, edges with 4 Y and 2 V, and corners with 4 Y and 4 V (V–Se–V 125°).", "The formation energy is relative to hcp Y (ferromagnetic in r²SCAN, unlike the real metal; the moments lower that metal by about 40 meV per Y atom), bcc V, O₂ molecules and trigonal Se.", "The relaxed crystal is itself among the listed phases, one built by analogy with a form of LaVOSe₂.", "The magnetic order is undecided, since the lowest states are too close to rank with confidence.", "It has no gap, as the valence and conduction bands overlap, by at least 0.03 eV.", "Its bands, in r²SCAN, touch or overlap only slightly, and that functional can close a real gap."]}, "run_times": {"relaxation_and_ground_state": ["The learned potential PET-OMat, first guess at the structure, which DFT may not use (10 atoms): 8 s on 4 vCPUs (Intel Xeon).", "r²SCAN single point, 2 runs (10 atoms): 13 s (200 k-points, light settings) and 16 s (48 k-points, spin-polarised) on 4 vCPUs (AMD EPYC).", "r²SCAN single point, 18 runs (spin-polarised): from 9 s (10 atoms, 200 k-points, light settings) to 4.3 min (40 atoms, 192 k-points) on 16 vCPUs (AMD EPYC), summing to 14 min.", "r²SCAN relaxation, 3 runs (spin-polarised): from 24 s (10 atoms, 240 k-points, 6 steps) to 4.4 min (40 atoms, 72 k-points, 8 steps) on 16 vCPUs (AMD EPYC), summing to 7.2 min.", "r²SCAN single point with band energies, 3 runs (10 atoms, 768 k-points, spin-polarised): from 31 s (bands at 5 k-points) to 42 s (bands at 314 k-points) on 16 vCPUs (AMD EPYC), summing to 1.9 min.", "Together these used 6.3 vCPU-hours."]}}